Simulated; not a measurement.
{"formula": "CsLiAmO3", "space_group": "Cmcm", "property": "band gap", "method": {"name": "HSE06, without phonons or spin–orbit coupling", "program": "our DFT code", "known_error": "We have no test on such magnets, and in our tests on four magnetic dioxides of actinides HSE06 missed the measured gap by 0.3 eV on average."}, "notes": ["The least direct gap is taken within one spin.", "With americium this gap may depend on the code: in our one test, of its diiodide, VASP's was 0.4 eV narrower than our DFT code's.", "HSE06 with spin–orbit coupling isn't set up here for magnets.", "Spin–orbit coupling, which is left out, splits a partly filled f shell, and may change this gap markedly.", "Coordinates of k are in the reciprocal axes of the conventional cell.", "The remaining notes are on the crystal's structure and ground state.", "Nearly all the compounds of Am from which the hull is built are copies of like elements' compounds, so a missing competing phase is likelier than usual.", "A partly filled 5f shell has several states in r²SCAN, and a calculation can end in one that is up to 0.1 eV per atom above the lowest, with another gap and another ranking of the magnetic orders. In our tests against measurement, r²SCAN bound trivalent americium too weakly, by about 0.8 eV for each Am atom, and tetravalent by 0.4. So it can make americium divalent where it really isn't.", "r²SCAN can give a metal moments that are too large, or that the real one lacks, and can choose the wrong order."], "caution": "The crystal's structure or ground state is in some doubt; see the notes after the results.", "structure": {"cell": {"a": 3.553, "b": 12.985, "c": 8.91}, "sites": [["Cs", "4c", 0, 0.2661, 0.25], ["Li", "4c", 0, 0.5426, 0.25], ["Am", "4a", 0, 0, 0], ["O", "4c", 0, 0.9718, 0.25], ["O", "8f", 0, 0.4006, 0.5509]], "relaxed_in": "r²SCAN", "starting_structure": "a guess, made by putting other elements into another crystal's structure, with its cell estimated from like compounds, by learned potentials and a fit to DFT's volumes"}, "values": {"band_gap_eV": 1.3, "gap_type": "indirect", "valence_top_at": "Γ", "conduction_bottom_at": "zone-boundary point k = (0.5, 0.5, 0)", "least_direct_gap_eV": 1.84, "least_direct_gap_at": "zone-boundary point k = (0, 1, 0)", "band_gap_with_spin_orbit_eV": null}, "ground_state": {"method": "r²SCAN", "program": "our DFT code", "energy_above_hull_meV_per_atom": 0, "band_gap_eV": 0.0, "band_gap_with_spin_orbit_eV": 0.0, "magnetic_order": "ferromagnetic", "kind_of_order_is_decided_in_this_method": false}, "notes_on_the_results": {"notes": ["Both edges belong to the majority spin.", "HSE06 was started in more than one way, since it can stay in whichever state of an open shell it begins with.", "The run that is given began from a filling of the orbitals that a search in PBEsol+U had found, with a U on the d or f orbitals in its semilocal first stage alone.", "It ends 0.9 meV per atom below the state that HSE06 reaches from r²SCAN's moments alone, on the same structure.", "Its orbitals have less symmetry than the structure, which wasn't relaxed in that state.", "A distortion would probably widen the gap, and an edge may lie at only some of the k-points that the structure makes equivalent.", "Another state of the electrons lies only 0.9 meV per atom above this one in HSE06, and has a gap of about 1.2 eV, so the result hangs on a very small difference in energy.", "The structure was relaxed as a metal's, since r²SCAN leaves it no gap.", "The remaining notes are on the crystal's structure and ground state.", "The ground state's moments on americium are the spins alone, without the orbital moments that spin–orbit coupling brings. The real moments on americium, and their order, may be quite different, or they may vanish.", "The magnetic order is undecided, since the lowest states are too close to rank with confidence.", "r²SCAN puts the filled 5f levels of americium too high and the empty ones too low, which can close a gap, and then makes its magnetic order unreliable. Such salts are usually insulators, so the real crystal may well have a gap."]}, "run_times": {"this_property": ["Our DFT code, HSE06 single point with band energies, 2 runs (12 atoms, 96 k-points, bands at 9 k-points, spin-polarised): 7.1 to 22 min each on 16 vCPUs.", "Our DFT code, PBEsol+U single point, 2 runs (12 atoms, 20 k-points, spin-polarised): 20 to 23 s each on 4 vCPUs (Intel Xeon).", "Our DFT code, PBEsol+U search for the lowest filling of the orbitals (12 atoms, 20 k-points, spin-polarised, light settings): 4.5 min on 4 vCPUs (Intel Xeon).", "Together these used 8.0 vCPU-hours."]}}